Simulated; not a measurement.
{"property": "capture of carriers at a defect's level", "host": "crystalline InGaZnO₄, with Ga and Zn ordered in rows", "formula": "InGaZnO4", "space_group": "P2/m", "defect": "a vacancy of In next to an interstitial H", "symbol": "v_In–H_i", "level": "(-1/-2)", "lies_on": "site 2 of In's 2 kinds (6 O at a mean 2.19 Å in the crystal)", "series": ["Capture at the levels of v_In–H_i in crystalline InGaZnO₄, with Ga and Zn ordered in rows", "Capture at the (-1/-2) level of v_In in crystalline InGaZnO₄, with Ga and Zn ordered in rows, alone and with a neighbouring defect", "Capture at the (-1/-2) level of H_i in crystalline InGaZnO₄, with Ga and Zn ordered in rows, alone and with a neighbouring defect"], "method": "Every value is calculated by DFT, and not measured, in our plane-wave PAW DFT code. Each is under its method's name: the screened hybrid HSE06; DD-r²SCAN, which is r²SCAN with a share of 1/ε∞ = 0.247 of unscreened exact exchange; the middle-range hybrid HISS; or plain r²SCAN, whose gap is too narrow. The cell has 168 sites, on r²SCAN's lattice, with one mean-value k-point and smooth cutoffs centred on 510 eV (HSE06 and HISS) and 540 eV (DD-r²SCAN and r²SCAN). Each charge's start came from a search of many sites, shapes and spins in r²SCAN and HSE06, on an earlier build. HSE06 relaxed those starts. To find two states that a downhill path joins, one charge's structure is then given the other charge and relaxed. Each method relaxed both states at those spins, and followed each along the line through the minima, with closed shells kept unpolarised. Lower electronic states were searched for at both minima's structures, and not at the other points. The points take a looser SCF tolerance than the default, which moved a test's energy by under 0.2 meV. Where the carrier leaves its orbital on the defect, the difference of the two curves is extended as a straight line. Levels have Kumagai and Oba's correction (Phys. Rev. B 89, 195205), and count from that method's own band edges. The ions beyond the cell are added, as a second vibration that a point charge displaces, to the relaxation energies, Huang–Rhys factors, light, barriers and cross-sections. Cross-sections follow Alkauskas, Yan and Van de Walle (Phys. Rev. B 90, 075202), on each method's anharmonic curves. All take HSE06's electron–phonon coupling with the bands within 26 meV of the edge, uncorrected for the cell's charge, and a point charge's Sommerfeld factor at HSE06's harmonic mean mass. That analysis is by our own code. There is no spin–orbit coupling, dispersion term, vibrational entropy or narrowing of the gap by vibrations.", "lab_check": {"result": "This kind missed most of the marks that were set before it was compared with measurements. Only its levels passed. The figures are HSE06's, mostly for Si, Ge and GaN, and no gate oxide or silicon nitride was checked.", "levels": "Passed in HSE06 and DD-r²SCAN, and missed in the other two. 55 of 57 were found, and missed by 0.13 eV on average (10% of the gap), and by up to 0.67. DD-r²SCAN's missed by 0.13, HISS's by 0.18 and r²SCAN's by 0.28. Differences within a host missed by 0.14 eV, which is 90% of their mean size, though those over 0.2 eV had the right sign in 93% of pairs. The only three in oxides (Ga₂O₃ and ZnO) were all about 0.4 eV too shallow (34 to 71% of their depth). HSE06's gaps of GaN and AlN are 8% too narrow, and the other hybrids' 5 to 16% too wide. Oxides' gaps may be further off.", "relaxation_energies": "Missed. 20 were too large by 0.17 eV on average (53% of the measured mean), as an offset and not a factor, and the other hybrids' were larger still. In GaN about 0.07 eV of that comes from how the measured ones are defined. Changes within a host were good to 28%, and those over 0.1 eV had the right sign in 96% of pairs. Ten phonon energies were 37% too low, largely as they leave out the ions beyond the cell.", "light": "Missed. All 16 energies were too low, by 0.45 eV on average (17%; DD-r²SCAN's missed by 12% and HISS's by 11%) and by up to 1.3 in ZnO, though changes over 0.2 eV within a host all had the right sign. Ten widths in GaN were within 11% on average, but their order was unreliable.", "cross_sections": "Missed badly. 30 of 44 got a value. The 16 that release under three times their relaxation energy were off by a median factor of 10, and by up to 10⁵. The other 14 were off by a median factor of about 6,000, and by up to 10¹⁰ or more, nearly all too low, as were all 7 at attractive centres.", "barriers": "Missed. The cross-sections' own had a value for only 11, which missed by 0.02 eV on average, or as much as their size. Of the 16 classical barriers on the curves, 8 were under 0.1 eV, and the rest were 0.12 to 2.3 eV. So a high barrier or a small cross-section here doesn't show that the real capture is slow."}, "known_error": "A random sample, of 69 levels of 25 defects, was repeated in HSE06 in a cell about twice as large, at one k-point. In gaps over 2 eV the levels moved by 0.3% of the gap on average, the relaxation energies by 1.5% of their mean and the barriers by 5% of theirs. In narrower gaps those were 1.3%, 7% and 27%, the last mostly in a few cases. Cross-sections typically moved under twofold, but at worst by over 10⁵ (in Ge). By the later, fuller set of those repeats, about one in nine distances between the minima, and one in seven Huang–Rhys factors, moved by 10% or more. Searching 26 crossings in all coordinates changed their barriers by about 20% of their mean, and lowered 5 by over 0.1 eV. In a small cell, VASP's HSE06 repeated 172 sums of the two relaxation energies to 0.3% of their mean in the wider gaps, and to 0.5% in the narrower. In one more it ended in another electronic state, and was 55% higher. A barrier that rests on an extended curve is rough. Searching 61 defects again, with three times the random moves, found a lower state at 7 of their 183 stable charges (4%).", "definitions": "Q is the mass-weighted distance along the straight line from the higher charge's minimum (x = 0) to the lower's (x = 1). A charge's relaxation energy is its energy at the other's structure above its own minimum. Its phonon energy is from the cell's curvature along Q about that minimum, and its Huang–Rhys factor counts the phonons in its relaxation. A barrier on the curves is the least classical energy at which the two states meet, with the carrier at its band's edge. Tunnelling or a crossing off the line can make a real activation energy far lower, and a repulsive centre's field adds to it. Marcus's is (released − λ)²/4λ, for the mean relaxation energy λ, where the two are within twofold. A capture is inverted if it releases more than the final charge's relaxation energy. Light's energies are vertical ones, between the level and that band's edge. They're given where they lie in the gap and both charges keep the carrier on the defect, and don't show that it glows. A width is at half height, for a Gaussian. It takes one vibration along the line for all those in the cell, and so is narrower than they would give wherever soft and stiff ones both take part. A cross-section is for direct capture by many phonons alone, into one final structure, and is the coefficient over √(3kT/m), with the density-of-states mass. It leaves out capture through excited or hydrogen-like states, other vibrations, Auger capture and light, so a real one can be far larger. The carrier is taken to be in its band, though many oxides trap holes by themselves. A host's atom between the sites, with an empty site beside it, has sometimes just swung aside by about 1 Å, with its bonds whole. A small v is a vacancy.", "band_gap_eV": {"HSE06": 3.02, "DD-r²SCAN": 4.08, "HISS": 4.04, "r²SCAN": 1.79}, "level_above_valence_band_eV": {"HSE06": 1.27, "DD-r²SCAN": 1.95, "HISS": 1.85, "r²SCAN": 0.46}, "distance_between_the_minima_u½Å": {"HSE06": 2.96, "DD-r²SCAN": 3.06, "HISS": 3.15, "r²SCAN": 1.54}, "longest_move_of_an_atom_Å": {"HSE06": 0.19, "DD-r²SCAN": 0.2, "HISS": 0.21, "r²SCAN": 0.09}, "part_of_each_relaxation_energy_from_ions_beyond_the_cell_eV": 0.26, "states": [{"charge": -1, "net_spin_μB": 1, "structure_in_HSE06": "One H lies between the sites, with 1 O at 0.97 Å. A 6-fold site of In is empty, 1.21 Å from the H.", "relaxation_is_a_rough_one_from_an_extended_curve_in": "HSE06 and r²SCAN", "relaxation_energy_eV": {"HSE06": 1.02, "DD-r²SCAN": 1.17, "HISS": 1.26, "r²SCAN": 0.43}, "phonon_energy_meV": {"HSE06": 27, "DD-r²SCAN": 28, "HISS": 28, "r²SCAN": 23}, "Huang_Rhys_factor": {"HSE06": 32.0, "DD-r²SCAN": 37.0, "HISS": 40.0, "r²SCAN": 11.0}}, {"charge": -2, "net_spin_μB": 0, "structure_in_HSE06": "One H lies between the sites, with 1 O at 0.97 Å. A 6-fold site of In is empty, 1.20 Å from the H.", "relaxation_energy_eV": {"HSE06": 1.21, "DD-r²SCAN": 1.29, "HISS": 1.37, "r²SCAN": 0.55}, "phonon_energy_meV": {"HSE06": 32, "DD-r²SCAN": 33, "HISS": 33, "r²SCAN": 32}, "Huang_Rhys_factor": {"HSE06": 33.0, "DD-r²SCAN": 35.0, "HISS": 38.0, "r²SCAN": 13.0}}], "electron_capture": {"reaction": "v_In–H_i(-1) + e⁻ → v_In–H_i(-2)", "centre": "repulsive", "energy_released_eV": {"HSE06": 1.75, "DD-r²SCAN": 2.13, "HISS": 2.19, "r²SCAN": 1.33}, "barrier_on_the_curves_eV": {"HSE06": 0.06}, "Marcus's_barrier_eV": {"HSE06": 0.09, "DD-r²SCAN": 0.17, "HISS": 0.14, "r²SCAN": 0.36}, "emitted_light_eV": {"HSE06": 0.54, "DD-r²SCAN": 0.84, "HISS": 0.82, "r²SCAN": 0.78}, "its_width_at_0_K_eV": {"DD-r²SCAN": 0.52, "HISS": 0.53, "r²SCAN": 0.42}, "absorbed_light_that_frees_the_carrier_eV": {"DD-r²SCAN": 3.3, "HISS": 3.45}, "direct_multiphonon_cross_section_at_300_K_cm²": {"HSE06": 2.4e-18, "DD-r²SCAN": 5.1e-19, "HISS": 6.6e-19, "r²SCAN": 2.2e-19}, "its_range_among_the_hybrids_in_decades": 0.7, "in_HSE06": {"coupling_eV_per_u½Å": 0.026, "coupling_taken_at": "v_In–H_i(-1)", "Sommerfeld_factor_at_300_K": 0.041, "coefficient_at_300_K_cm³_per_s": 5.7e-11, "cross_section_cm²": {"150 K": 4.5e-19, "450 K": 5.4e-18}, "its_activation_energy_near_300_K_eV": 0.06}}, "hole_capture": {"reaction": "v_In–H_i(-2) + h⁺ → v_In–H_i(-1)", "centre": "attractive", "energy_released_eV": {"HSE06": 1.27, "DD-r²SCAN": 1.95, "HISS": 1.85, "r²SCAN": 0.46}, "barrier_rests_on_an_extended_curve_in": "HSE06, DD-r²SCAN, HISS and r²SCAN", "barrier_on_the_curves_eV": {"HSE06": 0.02, "HISS": 0.08, "r²SCAN": 0.0}, "Marcus's_barrier_eV": {"HSE06": 0.0, "DD-r²SCAN": 0.1, "HISS": 0.05, "r²SCAN": 0.0}, "emitted_light_eV": {"DD-r²SCAN": 0.78, "HISS": 0.59}, "its_width_at_0_K_eV": {"DD-r²SCAN": 0.48}, "absorbed_light_that_frees_the_carrier_eV": {"HSE06": 2.48, "DD-r²SCAN": 3.24, "HISS": 3.22, "r²SCAN": 1.01}, "doubts_on_the_cross_section": "A value over 2.1e-14 cm² passes what s-wave scattering allows at 300 K, so it only shows that the capture is very fast.", "direct_multiphonon_cross_section_at_300_K_cm²": {"HSE06": 2.4e-13, "DD-r²SCAN": 6e-15, "HISS": 4.5e-14, "r²SCAN": 1.4e-13}, "its_range_among_the_hybrids_in_decades": 1.6, "in_HSE06": {"coupling_eV_per_u½Å": 0.017, "coupling_taken_at": "v_In–H_i(-1)", "Sommerfeld_factor_at_300_K": 35.0, "coefficient_at_300_K_cm³_per_s": 2e-06, "cross_section_cm²": {"150 K": 4.5e-13, "450 K": 1.6e-13}, "its_activation_energy_near_300_K_eV": -0.02}}, "agreement_between_methods": {"the_level_lies": {"in the gap's lower half": "HSE06, DD-r²SCAN, HISS and r²SCAN"}, "the_lower_barrier_on_the_curves_is": {"neither, within 0.05 eV or both too high": "HSE06, DD-r²SCAN and HISS", "the hole's": "r²SCAN"}, "the_electron's_capture_is": {"inverted": "HSE06, DD-r²SCAN, HISS and r²SCAN"}, "the_hole's_capture_is": {"inverted": "HSE06, DD-r²SCAN, HISS and r²SCAN"}, "range_of_λ_among_the_hybrids_as_percent_of_its_mean": 16}, "atoms_in_HSE06": {"orbital_that_takes_the_carrier": "By Löwdin's projections at x = 0.5 and one k-point, which can make like atoms differ, it has 80% on O3 (mostly p), and 2% on the half of the atoms that is furthest from the defect.", "bonds_and_near_distances_that_change_most_Å_from_-1_to_-2": ["Zn2–O10 2.206 → 2.409", "In4–O3 2.229 → 2.057", "In3–O3 2.226 → 2.054", "Zn2–O3 2.020 → 1.886", "O4–O2 3.546 → 3.639", "O4–O6 4.799 → 4.876", "O8–Ga1 2.162 → 2.090", "Zn3–O11 2.348 → 2.419", "O6–O3 3.642 → 3.709"], "shortest_distances_between_a_vacancy's_neighbours_Å": ["O–O 2.98 → 2.98 (2.86 in the perfect crystal)", "O–O 2.99 → 2.99 (2.86 in the perfect crystal)", "O–O 3.09 → 3.12 (2.86 in the perfect crystal)", "O–O 3.10 → 3.12 (2.86 in the perfect crystal)", "O–O 3.17 → 3.21 (2.95 in the perfect crystal)", "O–O 3.17 → 3.22 (2.95 in the perfect crystal)"], "columns": "atom | place at x = 0, in Å from the defect's middle | move to x = 1, in Å | moments at x = 0 and 1, in μB | Bader charges likewise", "nearest_atoms": ["H1 | -0.41 -0.24 -0.38 | 0.00 0.01 0.02 | 0.00 0.00 | 0.62 0.62", "O1 | -1.21 -0.70 -0.67 | 0.01 0.01 0.01 | 0.00 0.00 | -1.28 -1.28", "O2 | 0.43 2.29 -0.79 | -0.02 0.04 -0.03 | 0.01 0.00 | -1.32 -1.33", "O3 | 2.22 1.27 1.52 | 0.04 0.03 -0.05 | 0.87 0.00 | -0.74 -1.30", "O4 | 2.21 -0.78 -0.80 | 0.03 -0.03 -0.03 | 0.01 0.00 | -1.32 -1.33", "O5 | 0.39 -1.87 1.56 | -0.01 -0.01 0.00 | 0.00 0.00 | -1.32 -1.32", "O6 | -1.43 1.27 1.57 | -0.02 0.01 0.01 | 0.00 0.00 | -1.32 -1.32", "Zn1 | -1.23 -0.71 -2.71 | 0.00 0.01 0.01 | 0.00 0.00 | 1.36 1.36", "In1 | -1.22 -2.63 0.44 | 0.00 0.00 0.00 | 0.00 0.00 | 1.98 1.98", "In2 | -2.89 0.26 0.44 | -0.01 0.00 0.00 | 0.00 0.00 | 1.98 1.98", "O7 | 0.48 0.28 -2.91 | 0.00 0.00 -0.01 | 0.00 0.00 | -1.34 -1.34", "In3 | 2.03 3.12 0.29 | 0.00 -0.10 0.09 | 0.01 0.00 | 1.98 1.97", "In4 | 3.72 0.20 0.28 | -0.08 0.05 0.09 | 0.01 0.00 | 1.98 1.97", "Zn2 | 2.03 1.17 3.53 | 0.03 0.02 -0.19 | 0.02 0.00 | 1.36 1.35", "O8 | 3.77 0.28 3.78 | 0.02 -0.01 0.04 | 0.01 0.00 | -1.33 -1.34", "O9 | 2.13 3.13 3.79 | 0.00 0.02 0.04 | 0.01 0.00 | -1.33 -1.34", "O10 | 2.15 1.24 5.73 | 0.01 0.01 0.02 | 0.00 0.00 | -1.34 -1.35", "Zn3 | 2.07 5.01 -2.60 | 0.00 -0.03 0.05 | 0.00 0.00 | 1.35 1.35", "O11 | 2.00 4.98 -4.95 | 0.00 0.00 -0.02 | 0.00 0.00 | -1.34 -1.35", "Ga1 | 3.77 0.27 5.95 | 0.00 0.01 -0.03 | 0.00 0.00 | 1.99 1.99"]}, "curves_in_HSE06": {"columns": "x | Q in u½Å | the cell's energy in eV above its own minimum, of v_In–H_i(-1) | of v_In–H_i(-2). Brackets mark a point that the curve leaves out, as one charge's electrons are changing their state there or before it, and a dash one that wasn't obtained.", "points": ["-1.89 | -5.60 | 2.610 | 6.316", "-1.39 | -4.10 | 1.399 | 4.579", "-0.90 | -2.65 | 0.594 | 3.068", "-0.43 | -1.26 | 0.136 | 1.834", "0.00 | 0.00 | 0.000 | 0.951", "0.25 | 0.74 | 0.048 | 0.553", "0.50 | 1.48 | 0.192 | 0.254", "0.75 | 2.22 | 0.427 | 0.066", "1.00 | 2.96 | (0.707) | 0.000", "1.37 | 4.05 | (1.029) | 0.156", "1.71 | 5.07 | – | 0.621", "2.05 | 6.07 | – | 1.423", "2.39 | 7.06 | – | 2.627"]}, "host_crystal": {"primitive_cell_Å": ["6.6346 0.0248 0.0275", "-1.6479 2.8543 0.0000", "1.6985 0.9806 8.6074"], "supercell_matrix": [[-2, -3, 1], [0, 3, -1], [-1, -3, -1]], "nearest_image_Å": 13.2, "means_over_directions_in_r²SCAN": {"optical_permittivity": 4.05, "static_permittivity": 11.9, "mean_longitudinal_optical_phonon_meV": 70}, "masses_of_one_band_and_valley_in_HSE06": {"electron": {"density_of_states": 0.25, "harmonic_mean": 0.25}, "hole": {"density_of_states": 2.1, "harmonic_mean": 1.7}}}, "run_times": ["HSE06 relaxation and search for lower electronic states in our DFT code, 3 runs (168 atoms): 24 to 32 s each on one H100.", "HSE06 in our DFT code: both charges' relaxations, the points of both curves, and the searches for lower electronic states (168 atoms): 272 s on one H100.", "HSE06 relaxation of the perfect supercell, and band edges in the primitive cell, in our DFT code (168 atoms): 20 s on one H200.", "HSE06 electron–phonon couplings with the band edges in our DFT code (168 atoms): 178 s on one H100.", "DD-r²SCAN in our DFT code: both charges' relaxations, the points of both curves, and the searches for lower electronic states (168 atoms): 297 s on one H100.", "DD-r²SCAN relaxation of the perfect supercell, and band edges in the primitive cell, in our DFT code (168 atoms): 27 s on one H200.", "HISS in our DFT code: both charges' relaxations, the points of both curves, and the searches for lower electronic states (168 atoms): 294 s on one H100.", "HISS relaxation of the perfect supercell, and band edges in the primitive cell, in our DFT code (168 atoms): 41 s on one H200.", "r²SCAN in our DFT code: both charges' relaxations, the points of both curves, and the searches for lower electronic states (168 atoms): 1,244 s on 32 vCPUs (AMD EPYC 9755).", "r²SCAN relaxation of the perfect supercell, and band edges in the primitive cell, in our DFT code (168 atoms): 18 s on 32 vCPUs (AMD EPYC)."]}